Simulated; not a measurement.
{"formula": "Sc6Ir7Al16", "space_group": "Fm-3m", "property": "surface energy and work function", "of": {"face": "(1 1 1)", "terminations": ["3 Sc, with 3 Al at 0.29 Å beneath it as cut", "3 Al, with Ir4Al2 at 0.85 Å beneath it as cut"]}, "method": {"name": "r²SCAN on a slab", "program": "dft", "known_error": "In our r²SCAN tests on four faces of Fe and Ni, work functions were 0.25 to 1.0 eV too low, and Fe's mean surface energy matched measurement; other magnets' are untested."}, "notes": ["The slab was started in the crystal's magnetic order, and no other was tried at the face.", "The surface stress is rough: in our test on one face of a metal, it went from 0.8 to 1.9 N/m with the mesh and the thickness.", "The cut breaks 18.3 Al–Al (2.75 to 2.95 Å), 18.3 Sc–Al (2.95 to 2.97 Å), 10.7 Ir–Al (2.51 to 2.70 Å) and 9.1 Sc–Ir (3.12 Å) bonds per nm², for the two new faces together.", "The slab's two sides differ, so its energy and stress are their means, and any pair of numbers is in the order of the terminations.", "The slab is bare and stoichiometric. A learned potential (PET-OMat) chose its cut and starting positions, from which r²SCAN relaxed it, with its middle held. A reconstruction may have been missed, and no other thickness was tried.", "The values leave out spin–orbit coupling."], "caution": "The crystal's structure or ground state is in some doubt; see the notes after the results.", "structure": {"cell": {"a": 12.308}, "sites": [["Sc", "24e", 0.2921, 0, 0], ["Ir", "4a", 0, 0, 0], ["Ir", "24d", 0, 0.25, 0.25], ["Al", "32f", 0.12, 0.12, 0.12], ["Al", "32f", 0.3332, 0.3332, 0.3332]], "relaxed_in": "r²SCAN", "starting_structure": "a calculated one from the Materials Project", "slab": {"atoms": 58, "thickness_A": 14.2, "surface_cell": {"a": 8.7, "b": 8.7, "gamma": 120.0}}}, "values": {"mean_surface_energy_J_per_m2": 1.71, "work_function_eV": [3.52, 4.48], "mean_tensile_surface_stress_averaged_over_directions_N_per_m": 2.3, "outer_atoms_move_out_from_slab_middle_A": [{"Sc": -0.18}, {"Al": -0.09}]}, "ground_state": {"method": "r²SCAN", "program": "dft", "energy_above_hull_meV_per_atom": 6, "magnetic_order": "ferromagnetic", "kind_of_order_is_decided_in_this_method": false}, "notes_on_the_results": {"notes": ["The remaining notes are on the crystal's structure and ground state.", "The magnetic order is undecided, since the lowest states are too close to rank with confidence. DFT often gives a metal weak moments that the real one lacks, so this one's may not be real."]}, "run_times": {"this_property": ["The learned potential PET-OMat, first guess at the structure, which DFT may not use (29 atoms): 13 s on 4 vCPUs (AMD EPYC).", "The learned potential PET-OMat, screening and relaxations of candidate slabs, 4 runs: from 70 s (at most 96 atoms, 1 face) to 3.7 min (at most 174 atoms, 3 faces) on 16 vCPUs (AMD EPYC), summing to 8.3 min.", "r²SCAN relaxation in a fixed cell, 6 runs (spin-polarised, cell with vacuum): from 2.2 min (58 atoms, 25 k-points, 7 steps) to 14 min (87 atoms, 15 k-points, 7 steps) on 16 vCPUs (AMD EPYC), summing to 38 min.", "r²SCAN single point, 8 runs (spin-polarised): from 2.2 min (58 atoms, 49 k-points, cell with vacuum) to 19 min (87 atoms, 35 k-points, cell with vacuum) on 16 vCPUs (AMD EPYC), summing to 53 min.", "Together these used 27 vCPU-hours.", "These runs were for 5 cuts of its faces together."]}}